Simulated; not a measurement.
{"formula": "MgPuBr4", "space_group": "P2/m", "property": "one free layer's structure and bands, and the energy to peel it off the crystal", "method": {"name": "r²SCAN+rVV10, with HSE06 for the gap that is marked so", "program": "dft", "known_error": "Layers with moments or a Hubbard U are all but untested against measurement, and in our tests of r²SCAN+rVV10 on others its exfoliation energies lay within the wide scatter of measurements for three crystals and 35% under the one measurement for a fourth, the gaps of 11 monolayers were on average a fifth narrower than tunnelling spectra give on a substrate (which itself narrows them), and the ionisation energies of three dichalcogenides were within 0.15 eV of the usual values on a substrate, so that with the narrow gaps their affinities came out 0.4 to 0.6 eV too large, while wide-gap BN's ionisation energy was 1.5 eV too small. Those tests were all without HSE06."}, "notes": ["The f electrons may fill other orbitals in each run in HSE06 or with spin–orbit coupling, which isn't checked, so those gaps are less sure.", "The layer's other figures leave out spin–orbit coupling.", "The free layer keeps the order of spins that it has within the crystal, and no other was tried.", "With f moments and little or no gap, the free layer can settle with other f orbitals filled than the crystal has, which isn't checked directly, and which probably made an exfoliation energy about 75% too large in one test.", "The shortest contact between the crystal's layers is Br–Br.", "The layer was relaxed with about 14 Å of vacuum between its images, keeping its symmetry, and wasn't tested for distortions or unstable vibrations. Its cell is converged to about 0.3% by its stress, with any steps made between relaxations in fixed cells.", "The space group and the ground state are the bulk crystal's, as are the sizes of the errors in the later notes, though their warnings about the method hold for the layer too.", "The remaining notes are on the crystal's structure and ground state.", "A partly filled 5f shell has several states in r²SCAN, and a calculation can end in one that is up to 0.1 eV per atom above the lowest, with another gap and another ranking of the magnetic orders. In our tests, r²SCAN put plutonium's dihalides, Pu₂Cl₅ and Pu₂Br₅ 50 to 150 meV per atom below mixtures of the metal and the trihalide. That is doubtful, since a study of the phase diagram of Pu and PuCl₃ found no lower chloride (Los Alamos report LADC-5728).", "r²SCAN puts the filled 5f levels of plutonium too high and the empty ones too low, so the real gap may be much wider than r²SCAN's, as it was by 1.5 to 2 eV in our tests of three dioxides.", "With spin–orbit coupling a gap in r²SCAN+rVV10 is usually too narrow, so it needn't be nearer the real one than the gap without.", "r²SCAN+rVV10 can choose the wrong magnetic order, or give one to a crystal that really has none."], "caution": "Some of these results are doubtful; see the notes after them.", "values": {"exfoliation_energy_meV_per_Å2": 12.3, "exfoliation_energy_meV_per_atom": 58, "exfoliation_energy_from_a_better_stacking_meV_per_Å2": 12.6, "layer_band_gap_eV": 0.34, "layer_gap_is_direct": true, "layer_valence_top_at": "S", "layer_conduction_bottom_at": "S", "layer_band_gap_hse06_eV": 0.84, "layer_band_gap_with_spin_orbit_eV": 0.06, "layer_ionisation_energy_eV": 3.88, "layer_electron_affinity_eV": 3.54, "layer_magnetic_order": "ferromagnetic", "layer_net_moment_μB_per_formula_unit": 6.0, "layer_thickness_between_outermost_nuclei_Å": 3.34, "layer_strain_when_freed_percent": {"least": -0.3, "greatest": 0.2}, "layer_spacing_in_the_crystal_Å": 6.29, "shortest_contact_between_layers_Å": 3.75}, "structure": {"free_layer": {"layer_group_in_its_standard_setting": "p2/m11", "cell": {"a": 3.831, "b": 7.386, "gamma": 90.0}, "columns": ["element", "x", "y", "height_Å", "moment_within_its_sphere_μB"], "atoms": [["Mg", 0.0, 0.0, 0.0, 0.0], ["Pu", 0.5, 0.5, 0.0, 5.39], ["Br", 0.0, 0.2844, -1.67, -0.02], ["Br", 0.5, 0.8487, -1.516, -0.01], ["Br", 0.5, 0.1513, 1.516, -0.01], ["Br", 0.0, 0.7156, 1.67, -0.02]], "relaxed_in": "r²SCAN+rVV10"}, "bulk_crystal": {"cell": {"a": 6.313, "b": 3.822, "c": 7.41, "beta": 94.32}, "sites": [["Mg", "1a", 0, 0, 0], ["Pu", "1f", 0, 0.5, 0.5], ["Br", "2m", 0.2672, 0, 0.3024], ["Br", "2n", 0.2373, 0.5, 0.8633]], "relaxed_in": "r²SCAN+rVV10", "starting_structure": "a calculated one from the Alexandria database"}}, "ground_state": {"method": "r²SCAN+rVV10", "program": "dft", "energy_above_hull_meV_per_atom": 53, "magnetic_order": "ferromagnetic", "kind_of_order_is_decided_in_this_method": false}, "notes_on_the_results": {"notes": ["By an estimate from runs of rigid layers, the crystal would gain 0.4 meV/Å² by sliding its layers to another stacking.", "Where the edges lie is less sure than the gap, since other valleys may come close.", "In HSE06, by the DFT code, at the same positions and without spin–orbit coupling, the layer's gap is 0.84 eV. The crystal's gap in HSE06 is 0.75 eV.", "In the DFT code's r²SCAN+rVV10, the layer's gap is 0.06 eV with spin–orbit coupling and 0.34 eV without. The gaps alone don't show whether it has inverted the bands. The run with the coupling was started with the spins along the layer's normal.", "The remaining notes are on the crystal's structure and ground state.", "The ground state's moments on plutonium are the spins alone, without the orbital moments that spin–orbit coupling brings. The real moments on plutonium, and their order, may be quite different, or they may vanish.", "The magnetic order is undecided, since the lowest states are too close to rank with confidence.", "The gap depends on the order: in r²SCAN+rVV10 and on the same k-points, another state, with opposed spins and no net moment, has a gap that is 0.09 eV wider."]}, "run_times": {"this_property": ["r²SCAN+rVV10 single point, 10 runs (6 atoms, 240 k-points, spin-polarised): 17 to 59 s each on 16 vCPUs, summing to 5.3 min.", "r²SCAN+rVV10 single point, 2 runs (6 atoms, 40 k-points, spin-polarised, cell with vacuum): 88 to 96 s each on 4 vCPUs (Intel Xeon).", "r²SCAN+rVV10 relaxation in a fixed cell, 4 runs (6 atoms, 40 k-points, spin-polarised, cell with vacuum): from 26 s (3 steps) to 62 s (4 steps) on 16 vCPUs, summing to 2.6 min.", "r²SCAN+rVV10 single point with band energies, 5 runs (6 atoms, spin-polarised): from 21 s (30 k-points, bands at 15 k-points) to 43 s (40 k-points, bands at 37 k-points, cell with vacuum) on 16 vCPUs, summing to 2.4 min.", "HSE06 single point with band energies, 5 runs (6 atoms, bands at 5 k-points, spin-polarised): from 2.6 min (50 k-points) to 6.8 min (18 k-points) on 16 vCPUs, summing to 18 min.", "PBEsol+U single point, 4 runs (6 atoms, spin-polarised): from 7 s to 14 s (both of those: 18 k-points) on 4 vCPUs (Intel Xeon), summing to 45 s.", "PBEsol+U search for the lowest filling of the orbitals, 2 runs (6 atoms, spin-polarised, light settings): 10 s (18 k-points) and 14 s (8 k-points, cell with vacuum) on 4 vCPUs (Intel Xeon).", "r²SCAN+rVV10+SOC single point with band energies, 2 runs (6 atoms, 30 k-points): 88 s (bands at 15 k-points) and 20 min (with a search for the band edges over many further k-points) on 16 vCPUs (Intel Xeon).", "Together these used 14 vCPU-hours."]}}